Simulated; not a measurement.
{"formula": "RbNa2LaBr6", "space_group": "R3", "property": "relaxed structure and formation energy", "method": {"name": "r²SCAN+rVV10", "program": "dft"}, "notes": ["A learned potential took the relaxation's first steps, and DFT finished it. No distortion of lower symmetry was looked for, except any that an order of spins or orbitals brings, so the crystal may be unstable against one.", "The hull is built from a list of measured and predicted phases of these elements, in the same method. Most of those were relaxed by a learned potential and then loosely by DFT, which in a few left the potential's cell as it was.", "A label such as Na1 counts that element's sites, in the structure's order.", "The formation energy is relative to bcc Rb, bcc Na, double hcp La and solid Br₂.", "Our list of phases has no other structure of this formula, so none was compared.", "The gap of a halide in r²SCAN+rVV10 is typically 25 to 35% too narrow, by our tests."], "values": {"formation_energy_eV_per_atom": -1.996, "energy_above_hull_meV_per_atom": 62, "cohesive_energy_eV_per_atom": 3.62, "band_gap_eV": 4.38, "gap_is_direct": true, "least_direct_gap_eV": 4.38, "density_g_per_cm3": 3.64, "volume_Å3_per_atom": 34.18, "magnetic_order": "none", "dimensions_of_bonding": 3, "is_polar": true, "nearest_neighbours_Å": {"Na–Br": 2.88, "La–Br": 2.95, "Rb–Br": 3.31}, "neighbours": {"Rb": "6 Br (3 at 3.31 and 3 at 3.53 Å) [RbBr₆ octahedron, angles 74 to 112°]", "Na1": "6 Br (3 at 2.88 and 3 at 2.98 Å) [NaBr₆ octahedron, angles 82 to 98°]", "Na2": "6 Br (3 at 2.92 and 3 at 3.00 Å) [NaBr₆ octahedron, angles 79 to 98°]", "La": "6 Br (3 at 2.95 and 3 at 2.96 Å) [LaBr₆ octahedron, angles 81 to 100°]", "Br1": "2 Na at 2.92 and 2.98 Å, 1 La at 2.96 Å and 1 Rb at 3.53 Å", "Br2": "2 Na at 2.88 and 3.00 Å, 1 La at 2.95 Å and 1 Rb at 3.31 Å"}, "shortest_distances_of_other_pairs_Å": {"Na–La": 4.0}, "lowest_mixture_of_other_formulas": [{"formula": "NaBr", "space_group": "Fm-3m", "share_of_atoms": 0.4, "formation_energy_eV_per_atom": -1.8, "structure_is_from": "the Materials Project"}, {"formula": "Rb2LaBr5", "space_group": "Pnma", "share_of_atoms": 0.4, "formation_energy_eV_per_atom": -2.195, "structure_is_from": "the Materials Project"}, {"formula": "LaBr3", "space_group": "P6_3/m", "share_of_atoms": 0.2, "formation_energy_eV_per_atom": -2.301, "structure_is_from": "the Materials Project"}], "energy_above_that_mixture_meV_per_atom": 62}, "structure": {"cell": {"a": 7.615, "c": 20.418}, "sites": [["Rb", "3a", 0, 0, 0], ["Na", "3a", 0, 0, 0.207], ["Na", "3a", 0, 0, 0.7208], ["La", "3a", 0, 0, 0.525], ["Br", "9b", -0.0059, 0.319, 0.1241], ["Br", "9b", 0.0902, 0.7444, 0.2878]], "relaxed_in": "r²SCAN+rVV10", "before_relaxation": {"source": "a calculated one from the Alexandria database", "space_group": "R3", "cell": {"a": 7.772, "c": 21.225}, "sites": [["Rb", "3a", 0, 0, 0], ["Na", "3a", 0, 0, 0.2021], ["Na", "3a", 0, 0, 0.7155], ["La", "3a", 0, 0, 0.5194], ["Br", "9b", 0.0032, 0.3282, 0.1189], ["Br", "9b", 0.0859, 0.7326, 0.2789]]}}, "notes_on_the_results": {"notes": ["Through its 6 Br, Na1 shares edges with 3 La, and corners with 6 Na (Na–Br–Na 132 to 154°). Through its 6 Br, Na2 shares a face with 1 La, and corners with 6 Na (Na–Br–Na 132 to 154°) and 3 La. Through its 6 Br, La shares a face with 1 Na, edges with 3 Na, and corners with 3 Na. That count leaves out Rb.", "No moments survive from a start with parallel spins.", "The band gap is direct, at a point near k = (0, 0.38, 0.58). The conduction bands are as low at Γ, to within 0.01 eV. Here k is in the reciprocal axes of the conventional cell."], "on_the_method": {"known_error": "On compounds with a large volume per atom in our tests, it missed measured formation enthalpies by 0.06 eV per atom and volumes by 1.7% on average. Its competing phases and elements may have used any of our builds. Put on one zero, their energies agreed within 0.13 meV per atom in nine of ten, but about one magnetic run in fifty ended in another state."}}, "run_times": {"relaxation_and_ground_state": ["The learned potential PET-MAD, first guess at the structure, which DFT may not use (10 atoms): 19 s on 4 vCPUs (Intel Xeon).", "r²SCAN+rVV10 single point, 2 runs (10 atoms): 18 s (5×5×5 k-mesh) and 21 s (3×3×3 k-mesh, spin-polarised) on 4 vCPUs (Intel Xeon).", "r²SCAN+rVV10 relaxation (10 atoms, 3×3×3 k-mesh, 7 steps): 26 s on 4 vCPUs (Intel Xeon).", "r²SCAN+rVV10 single point with band energies (10 atoms, 3×3×3 k-mesh, bands at 51 k-points): 13 s on 16 vCPUs (Intel Xeon).", "r²SCAN+rVV10 single point with band energies (10 atoms, 3×3×3 k-mesh, bands at 19 k-points): 17 s on 4 vCPUs (Intel Xeon).", "Together these used 10 vCPU-minutes."]}}